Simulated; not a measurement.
{"formula": "Li2SrZrCl8", "space_group": "P-1", "property": "band gap", "method": {"name": "HSE06, without phonons or spin–orbit coupling, but for the values that name the coupling", "program": "dft"}, "notes": ["Coordinates of k are in the reciprocal axes of the conventional cell."], "structure": {"cell": {"a": 6.272, "b": 6.487, "c": 8.269, "alpha": 70.07, "beta": 89.78, "gamma": 80.09}, "sites": [["Li", "2i", 0.4662, 0.3487, 0.1839], ["Sr", "1a", 0, 0, 0], ["Zr", "1b", 0, 0, 0.5], ["Cl", "2i", 0.1294, 0.2225, 0.655], ["Cl", "2i", 0.0982, 0.2611, 0.2158], ["Cl", "2i", 0.3586, 0.7651, 0.5388], ["Cl", "2i", 0.4191, 0.7335, 0.0595]], "relaxed_in": "r²SCAN+rVV10", "starting_structure": "a calculated one from the Alexandria database"}, "values": {"band_gap_eV": 4.41, "gap_type": "indirect", "valence_top_at": "Γ", "conduction_bottom_at": "zone-boundary point k = (0, 0.5, 0)", "least_direct_gap_eV": 4.54, "least_direct_gap_at": "Γ", "band_gap_with_spin_orbit_eV": 4.4}, "ground_state": {"method": "r²SCAN+rVV10", "program": "dft", "energy_above_hull_meV_per_atom": 63, "band_gap_eV": 3.5, "magnetic_order": "none"}, "notes_on_the_results": {"notes": ["The gap with spin–orbit coupling is HSE06's, less the 0.01 eV that the coupling takes from the gap in r²SCAN on this structure."], "on_the_method": {"known_error": "In our tests on ten ionic halides to which it gave 4 to 6 eV, HSE06 was 1.1 to 2.6 eV narrower than the measured band gap."}}, "run_times": {"this_property": ["HSE06 single point with band energies (12 atoms, 18 k-points, bands at 7 k-points): 11 s on 16 vCPUs (AMD EPYC).", "r²SCAN single point (12 atoms, 40 k-points): 14 s on 4 vCPUs (Intel Xeon).", "r²SCAN single point (12 atoms, 144 k-points): 11 s on 16 vCPUs (Intel Xeon).", "r²SCAN single point with band energies (12 atoms, 40 k-points, bands at 100 k-points): 14 s on 16 vCPUs (Intel Xeon).", "r²SCAN single point with band energies (12 atoms, 40 k-points, bands at 29 k-points): 22 s on 4 vCPUs (Intel Xeon).", "r²SCAN+SOC single point with band energies (12 atoms, 40 k-points, with a search for the band edges over many further k-points): 28 s on 16 vCPUs (Intel Xeon).", "Together these used 19 vCPU-minutes.", "Of these, the runs added for a study of the band edges with spin–orbit coupling (methods run: r²SCAN, r²SCAN+SOC) used 17 vCPU-minutes.", "A calculation may also rest on runs that weren't added for it."]}}